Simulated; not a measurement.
{"material": "amorphous SiO₂/largely crystalline HfO₂ with an oxide layer of 75% U and 25% B", "family": "dipole layers between amorphous silica and largely crystalline hafnia", "design": {"dopant": "U", "codopant": "B", "share": 25}, "added_cations_1e14_per_cm2": {"B": 1.81, "U": 5.44}, "method": "Learned potentials made this structure. NEP89 quenched the two films, and PET-MAD relaxed them, and then, with every mass set to 25 u, melted the middle of the stack at 5000 K, held it at 3200 K for 4.5 ps, cooled it to 1400 K in 9 ps and then to 100 K, and relaxed it. r²SCAN at 500 eV (PAW, Γ point, dipole correction) then relaxed it for up to 12 steps, towards 0.12 eV/Å. Atoms tagged 0 stayed where the potentials put them, and those tagged 2 moved as one body. The undoped stacks' and crystalline oxides' values were calculated beforehand in the DFT code, with the same PAW files. A threshold shift is the vacuum step of a blank, which is the same stack with a layer of HfO₂, less this stack's.", "check_against_measurements": "This method missed its check: for six elements, differences between mean shifts were 0.32 V off, where 0.25 was allowed and predicting no change gives 0.44. That supports a large change's direction, and not its size. The other quantities are unchecked. No measured shift was compared for B. No measured shift was compared for U.", "limits": "There is no silicon channel, gate metal or fixed charge, and the layer was put at the interface by hand. The potentials have no explicit long-range electrostatics. PET-MAD's energies favour large dipoles more than r²SCAN's do, so it probably exaggerates differences between layers. The slab's free faces can set its gap. The melt's height is fixed by an assumed volume for each oxide, which the added thickness mostly repeats.", "note": "This is one small glass. Its step scatters from glass to glass by 0.6 to 1.2 V, depending on the layer, so only the mean of many is a prediction. A state's shares are as the DFT code divides it among the atoms, and another division would give other shares.", "zero_of_the_shifts": "The blank only adds HfO₂ to HfO₂, which should shift nothing, yet its vacuum step lies 0.26 ± 0.05 V from that of the stack with no layer, for an unknown cause. So the zero of these shifts is unsure by about that much, and those from the blank were mostly more negative than the measured ones.", "threshold_shift_of_all_cells_V": {"mean": -0.336, "standard_error": 0.064, "cells": 117, "mean_from_the_stack_with_no_layer": -0.076}, "r2SCAN": {"vacuum_step_hafnia_less_silica_eV": -1.004, "slab_gap_eV": 1.557, "highest_filled_state_shares": {"Si": 0.0, "O": 0.96, "Hf": 0.04, "B": 0.0, "U": 0.0}, "lowest_empty_state_shares": {"Si": 0.0, "O": 0.1, "Hf": 0.0, "B": 0.0, "U": 0.9}, "threshold_shift_V": -0.244, "largest_force_left_eV_per_angstrom": 0.086, "dopants": {"B": {"effective_coordination_number": 2.99, "oxygen_bond_angstrom": 1.364, "share_of_its_oxygens_on_Si": 0.33, "share_of_its_oxygens_on_Hf": 0.5}, "U": {"effective_coordination_number": 4.61, "oxygen_bond_angstrom": 2.006, "share_of_its_oxygens_on_Si": 0.26, "share_of_its_oxygens_on_Hf": 0.52}}, "Si_O_Si_bridges": 42, "oxygens_on_one_Si": 12, "O_O_bonds": 0}, "structure_from_the_learned_potentials": {"cell_angstrom": [10.5, 10.5, 30.0], "elements": "Si O O O O O O Si O Si O O Si O Si Si O O O O O O O Si O Si Si Si O Si O O Si O Si O O O Si Si O O O O O O Si Si O O O O O O Si Si O O O O O Si Si O O O O Si O Si O Si Hf O O Hf O O Hf Hf Hf O O Hf O O Hf O O O O O O Hf Hf O O Hf O O O O O O O O Hf O O Hf O O Hf Hf O O Hf O O O O O O Hf O Hf O O O Hf O O O Hf Hf Hf Hf O O O O O Hf Hf O O O B O U O O U O O O O U U O O O O O O O O U B O U O O", "tags": "11101010101011101001100101010110001111101001011000011100110100110100000121111222111222112121221211121112111222122122121122212111121221212121222211111111111111111111111111111", "positions_angstrom": [[0.236, 5.501, 17.518], [7.956, 10.156, 13.242], [1.11, 4.855, 13.612], [4.388, 4.452, 6.084], [3.429, 0.62, 11.746], [7.135, 4.186, 6.017], [7.034, 2.106, 12.19], [8.097, 5.47, 6.393], [8.684, 8.57, 15.466], [2.338, 1.19, 5.829], [6.589, 1.405, 9.799], [5.652, 2.505, 7.462], [5.458, 8.088, 9.628], [7.731, 6.351, 10.063], [4.296, 3.377, 13.66], [0.326, 8.301, 8.454], [5.094, 9.534, 12.676], [5.387, 7.601, 8.062], [7.51, 8.94, 6.995], [8.959, 8.217, 11.55], [5.599, 4.347, 13.697], [2.685, 3.723, 7.797], [7.8, 0.941, 7.586], [0.126, 2.772, 10.686], [9.202, 10.196, 5.44], [7.617, 2.323, 10.711], [0.176, 9.542, 5.771], [3.888, 9.602, 11.614], [9.549, 5.746, 5.692], [2.881, 2.051, 11.355], [10.374, 4.261, 11.297], [5.148, 8.707, 5.8], [6.307, 1.23, 8.234], [0.181, 9.492, 7.386], [1.883, 7.549, 10.98], [9.226, 4.834, 17.621], [9.34, 8.237, 9.059], [4.328, 9.172, 10.1], [7.384, 5.078, 9.142], [5.132, 10.328, 6.056], [2.584, 8.656, 11.999], [1.743, 5.409, 5.856], [5.978, 4.854, 8.298], [1.283, 2.096, 11.618], [0.517, 6.892, 7.664], [3.274, 2.114, 9.764], [1.602, 4.043, 14.912], [0.481, 6.482, 6.09], [0.49, 7.967, 5.304], [2.345, 2.781, 5.371], [3.814, 0.568, 5.511], [6.903, 8.776, 9.908], [3.026, 6.48, 10.579], [9.211, 1.964, 10.673], [2.765, 4.144, 6.226], [6.256, 7.944, 6.732], [7.519, 3.82, 10.125], [2.229, 0.144, 14.272], [8.501, 5.274, 7.968], [1.091, 4.617, 16.378], [6.557, 0.323, 5.394], [7.849, 10.387, 6.324], [8.24, 7.885, 10.154], [1.387, 8.388, 9.667], [1.267, 0.123, 5.199], [0.791, 2.687, 9.205], [5.297, 0.058, 7.682], [2.272, 2.344, 8.542], [1.971, 1.234, 7.412], [5.749, 4.013, 6.908], [7.004, 6.656, 6.113], [0.116, 5.397, 12.445], [9.915, 2.129, 24.366], [1.914, 0.53, 21.163], [6.897, 7.35, 21.169], [2.383, 5.788, 20.16], [0.804, 5.306, 19.024], [3.518, 3.878, 24.792], [2.075, 7.376, 23.27], [4.666, 5.626, 24.358], [7.083, 5.5, 17.129], [9.079, 2.093, 16.152], [4.6, 0.453, 20.371], [9.914, 5.628, 24.374], [5.915, 5.627, 22.774], [5.957, 0.376, 24.74], [0.692, 2.337, 20.712], [2.039, 3.865, 21.058], [8.766, 7.379, 24.801], [2.477, 7.299, 15.564], [8.769, 0.385, 24.8], [9.789, 8.947, 19.366], [8.767, 3.877, 24.796], [4.664, 9.124, 24.364], [0.823, 9.369, 20.644], [0.665, 9.122, 22.789], [0.54, 10.04, 16.39], [8.405, 0.004, 19.733], [4.781, 3.792, 20.262], [0.708, 3.88, 24.739], [5.931, 7.111, 18.144], [1.015, 2.534, 14.958], [6.893, 9.04, 19.203], [3.193, 9.125, 22.976], [1.728, 7.502, 21.028], [9.305, 5.934, 13.189], [7.148, 1.589, 17.094], [8.445, 2.13, 22.977], [0.709, 0.378, 24.739], [7.331, 7.378, 23.267], [0.22, 7.062, 17.102], [3.517, 7.376, 24.791], [9.916, 9.128, 24.376], [5.909, 5.456, 20.677], [8.444, 9.13, 22.99], [3.189, 5.627, 22.975], [9.694, 8.75, 17.244], [0.672, 2.127, 22.783], [4.823, 1.862, 14.009], [7.051, 0.321, 21.197], [0.663, 5.631, 22.787], [3.196, 2.125, 22.982], [5.958, 3.883, 24.739], [5.813, 2.117, 20.684], [3.518, 0.374, 24.795], [5.443, 8.669, 20.715], [7.152, 3.748, 21.189], [6.652, 0.565, 15.49], [7.268, 5.246, 19.213], [7.332, 0.38, 23.272], [4.4, 6.855, 20.738], [8.443, 5.63, 22.986], [5.957, 7.373, 24.735], [8.619, 3.742, 19.439], [7.328, 3.88, 23.267], [4.105, 7.407, 17.188], [4.664, 2.127, 24.371], [2.088, 1.662, 17.559], [5.918, 2.133, 22.788], [4.157, 6.383, 12.688], [0.708, 7.379, 24.748], [5.918, 9.123, 22.782], [2.08, 3.876, 23.266], [2.081, 0.376, 23.268], [8.581, 0.13, 17.71], [3.614, 3.234, 12.181], [6.89, 3.516, 17.028], [7.004, 7.94, 18.384], [5.059, 7.999, 15.184], [3.577, 0.118, 18.454], [5.204, 1.052, 17.834], [7.428, 6.124, 15.273], [2.112, 9.004, 14.918], [0.3, 8.458, 13.901], [3.224, 3.936, 14.754], [6.931, 7.521, 13.124], [0.738, 6.702, 11.694], [8.825, 8.002, 13.585], [5.607, 6.35, 14.314], [10.248, 2.376, 18.792], [5.079, 5.708, 16.302], [3.144, 6.249, 18.398], [1.896, 9.733, 18.934], [9.749, 3.642, 20.976], [8.104, 7.504, 17.766], [9.95, 0.537, 20.826], [4.322, 8.77, 18.937], [6.345, 0.596, 13.515], [4.18, 6.499, 11.338], [7.456, 1.973, 19.259], [0.324, 1.758, 16.777], [5.316, 6.824, 10.651], [3.42, 9.425, 16.672]]}, "structure_after_r2SCAN": {"cell_angstrom": [10.5, 10.5, 30.0], "elements": "Si O O O O O O Si O Si O O Si O Si Si O O O O O O O Si O Si Si Si O Si O O Si O Si O O O Si Si O O O O O O Si Si O O O O O O Si Si O O O O O Si Si O O O O Si O Si O Si Hf O O Hf O O Hf Hf Hf O O Hf O O Hf O O O O O O Hf Hf O O Hf O O O O O O O O Hf O O Hf O O Hf Hf O O Hf O O O O O O Hf O Hf O O O Hf O O O Hf Hf Hf Hf O O O O O Hf Hf O O O B O U O O U O O O O U U O O O O O O O O U B O U O O", "tags": "11101010101011101001100101010110001111101001011000011100110100110100000121111222111222112121221211121112111222122122121122212111121221212121222211111111111111111111111111111", "positions_angstrom": [[0.096, 5.208, 17.474], [7.767, 9.922, 13.132], [1.022, 4.659, 13.626], [4.388, 4.452, 6.084], [3.398, 0.44, 11.727], [7.135, 4.186, 6.017], [7.04, 2.008, 12.192], [8.097, 5.47, 6.393], [8.493, 8.46, 15.427], [2.338, 1.19, 5.829], [6.541, 1.355, 9.809], [5.652, 2.505, 7.462], [5.458, 7.987, 9.641], [7.762, 6.285, 10.09], [4.168, 3.137, 13.671], [0.326, 8.301, 8.454], [5.006, 9.32, 12.707], [5.387, 7.601, 8.062], [7.51, 8.94, 6.995], [8.936, 8.092, 11.638], [5.473, 4.092, 13.692], [2.685, 3.723, 7.797], [7.8, 0.941, 7.586], [0.089, 2.596, 10.634], [9.202, 10.196, 5.44], [7.595, 2.256, 10.694], [0.176, 9.542, 5.771], [3.818, 9.41, 11.631], [9.549, 5.746, 5.692], [2.802, 1.851, 11.326], [10.371, 4.059, 11.285], [5.148, 8.707, 5.8], [6.307, 1.23, 8.234], [0.181, 9.492, 7.386], [1.838, 7.387, 10.94], [9.093, 4.533, 17.551], [9.349, 8.236, 9.108], [4.292, 9.022, 10.127], [7.392, 5.037, 9.142], [5.132, 10.328, 6.056], [2.533, 8.445, 12.026], [1.743, 5.409, 5.856], [5.978, 4.854, 8.298], [1.201, 1.817, 11.538], [0.517, 6.892, 7.664], [3.248, 2.025, 9.766], [1.482, 3.787, 14.9], [0.481, 6.482, 6.09], [0.49, 7.967, 5.304], [2.345, 2.781, 5.371], [3.814, 0.568, 5.511], [6.89, 8.679, 9.978], [2.988, 6.357, 10.466], [9.163, 1.822, 10.594], [2.765, 4.144, 6.226], [6.256, 7.944, 6.732], [7.519, 3.753, 10.105], [2.155, -0.209, 14.22], [8.501, 5.274, 7.968], [0.971, 4.322, 16.368], [6.557, 0.323, 5.394], [7.849, 10.387, 6.324], [8.26, 7.822, 10.199], [1.371, 8.324, 9.69], [1.267, 0.123, 5.199], [0.779, 2.653, 9.174], [5.297, 0.058, 7.682], [2.272, 2.344, 8.542], [1.971, 1.234, 7.412], [5.749, 4.013, 6.908], [7.004, 6.656, 6.113], [0.093, 5.198, 12.408], [9.76, 1.774, 24.306], [1.774, 0.17, 21.101], [6.771, 6.995, 21.089], [2.246, 5.442, 20.13], [0.649, 5.041, 18.985], [3.363, 3.523, 24.733], [1.92, 7.022, 23.211], [4.511, 5.271, 24.299], [7.011, 5.194, 17.064], [8.988, 1.775, 16.078], [4.424, 0.195, 20.226], [9.759, 5.273, 24.315], [5.76, 5.272, 22.714], [5.802, 0.021, 24.68], [0.558, 1.979, 20.662], [1.892, 3.51, 20.986], [8.611, 7.024, 24.742], [2.347, 6.953, 15.578], [8.614, 0.03, 24.741], [9.649, 8.621, 19.297], [8.612, 3.522, 24.736], [4.509, 8.769, 24.305], [0.688, 9.021, 20.585], [0.51, 8.767, 22.73], [0.448, 9.707, 16.314], [8.26, -0.318, 19.679], [4.642, 3.465, 20.198], [0.554, 3.525, 24.679], [5.811, 6.766, 18.137], [0.89, 2.278, 14.915], [6.775, 8.708, 19.153], [3.038, 8.77, 22.917], [1.594, 7.167, 20.955], [9.217, 5.69, 13.074], [7.019, 1.282, 17.037], [8.29, 1.775, 22.917], [0.554, 0.023, 24.68], [7.176, 7.024, 23.208], [0.041, 6.751, 17.002], [3.362, 7.021, 24.732], [9.761, 8.773, 24.317], [5.778, 5.109, 20.615], [8.289, 8.776, 22.93], [3.034, 5.272, 22.916], [9.57, 8.457, 17.203], [0.517, 1.772, 22.724], [4.721, 1.625, 14.0], [6.877, -0.022, 21.12], [0.508, 5.276, 22.728], [3.041, 1.77, 22.923], [5.803, 3.528, 24.68], [5.687, 1.812, 20.639], [3.363, 0.02, 24.736], [5.322, 8.296, 20.671], [7.023, 3.413, 21.119], [6.613, 0.318, 15.363], [7.129, 4.889, 19.127], [7.177, 0.025, 23.213], [4.266, 6.506, 20.69], [8.288, 5.275, 22.927], [5.802, 7.018, 24.676], [8.51, 3.41, 19.383], [7.174, 3.525, 23.208], [3.978, 7.072, 17.191], [4.509, 1.772, 24.312], [1.969, 1.363, 17.449], [5.763, 1.778, 22.729], [4.102, 6.101, 12.568], [0.553, 7.024, 24.689], [5.763, 8.768, 22.723], [1.925, 3.521, 23.207], [1.926, 0.021, 23.209], [8.472, -0.166, 17.656], [3.474, 3.027, 12.207], [6.798, 3.204, 16.917], [6.882, 7.608, 18.341], [4.789, 7.721, 15.09], [3.453, -0.196, 18.382], [5.097, 0.694, 17.689], [7.356, 5.918, 15.194], [2.047, 8.64, 14.852], [0.186, 8.023, 13.998], [3.108, 3.676, 14.774], [6.786, 7.256, 13.082], [0.726, 6.495, 11.656], [8.688, 7.654, 13.65], [5.474, 6.106, 14.248], [10.132, 2.071, 18.699], [5.009, 5.448, 16.227], [3.019, 5.903, 18.359], [1.75, 9.432, 18.861], [9.615, 3.28, 20.919], [7.969, 7.198, 17.678], [9.81, 0.194, 20.758], [4.188, 8.442, 18.893], [6.256, 0.439, 13.412], [4.139, 6.313, 11.227], [7.32, 1.651, 19.189], [0.207, 1.403, 16.703], [5.286, 6.661, 10.575], [3.305, 9.111, 16.647]]}, "run_times": ["melt and quench of 2 cells with the learned potential PET-MAD, 64 runs (173 atoms): 2,401 to 6,276 s each on 4 vCPUs (AMD EPYC, Intel Xeon).", "r²SCAN relaxation, 126 runs (173 atoms): 574 to 7,458 s each on 16 vCPUs (AMD EPYC, Intel Xeon).", "HSE06 single point, 4 runs (173 atoms): 693 to 2,666 s each on 16 vCPUs (AMD EPYC, Intel Xeon)."]}